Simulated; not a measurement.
{"formula": "K2SeBr6", "space_group": "P4/mnc", "property": "point defect", "of": {"defect": "interstitial Br"}, "method": {"name": "r²SCAN+rVV10 supercell at one k-point, searched from several starting structures in PBEsol, corrected for its size, and set against HSE06's band edges", "program": "VASP 6.6.1, with our DFT code for the band edges and the permittivity, and pydefect 0.10.1 for the correction"}, "notes": ["Charges from +1 to −1 were calculated, in a supercell of 54 atoms whose images lie 10.1 Å apart. There, at one mean-value k-point, away from Γ, VASP relaxed nine defect structures with PBEsol, and then, with r²SCAN+rVV10, the best at each charge that the defect held. A relaxation stops, often at its first step in the second functional, once it is predicted to gain under 4 meV more in the first or 8 meV in the second, and that gain is counted. One that runs out of steps may have up to 50 meV left. The size correction (after Kumagai and Oba) uses a static permittivity of 7.9 to 10.6 by axis.", "The remaining notes are on the crystal's structure and ground state.", "The gap of a halide in r²SCAN+rVV10 is typically 25 to 35% too narrow, by our tests."], "caution": "Some of these results are doubtful; see the notes after them.", "values": {"host_band_gap_eV": 2.48, "stable_charges": [1, 0, -1], "transition_levels": [{"charges": "+1/0", "above_valence_band_eV": 1.57, "below_conduction_band_eV": 0.91}, {"charges": "0/-1", "above_valence_band_eV": 2.0, "below_conduction_band_eV": 0.47}], "formation_energy_with_fermi_level_at_valence_band_top_eV": {"+1": 0.28, "0": 1.85, "-1": 3.85}, "formation_energy_with_fermi_level_in_mid_gap_eV": 1.52, "growth_for_these_energies": {"chemical_potentials_from_elements_at_0_K_eV": {"Br": -0.3}, "in_equilibrium_with": ["elemental Se", "solid KBr from the Materials Project"]}, "unpaired_electrons": {"+1": 0, "0": 1, "-1": 0}, "capture_of_a_carrier": {"charge_before": -1, "captures": "hole", "zero_phonon_line_eV": 2.0, "relaxation_energy_eV": 0.91, "mean_phonon_energy_meV": null, "huang_rhys_factor": null, "classical_barrier_to_nonradiative_capture_eV": null, "emission_peak_if_radiative_eV": 1.09, "emission_width_at_300_K_eV": 0.51}}, "structure": {"cell": {"a": 7.163, "c": 10.763}, "sites": [["K", "4d", 0, 0.5, 0.25], ["Se", "2a", 0, 0, 0], ["Br", "4e", 0, 0, 0.2403], ["Br", "8h", 0.2053, 0.2957, 0]], "relaxed_in": "r²SCAN+rVV10", "starting_structure": "a calculated one from the Materials Cloud three-dimensional crystals database, as copied in the data set Massive Atomic Diversity"}, "ground_state": {"method": "r²SCAN+rVV10", "program": "our DFT code", "energy_above_hull_meV_per_atom": 0, "magnetic_order": "none"}, "notes_on_the_results": {"notes": ["Aligned by the mean electrostatic potential, HSE06's valence-band top lies 0.24 eV below r²SCAN+rVV10's, and its conduction-band bottom 0.23 eV above r²SCAN+rVV10's, whose gap is 2.01 eV with the supercell's settings. Unless it is said below, a deep level stays put while those edges move, so its depth changes by that edge's shift.", "At a charge of −1, it has 6 Br at 2.74 to 2.91 Å. At a charge of 0, with one unpaired electron and 74% of the atoms' spin on two Br, it has 4 Br at 2.88 to 3.49 Å and 2 K at 3.17 to 3.25 Å, and 2 Br atoms have moved 1.0 Å away from it. At a charge of +1, it has 2 Br at 2.52 Å, and one Br atom has moved 0.8 Å away from it.", "By these energies the crystal can't form from Br₂ at 1000 K and 1 bar (−1.08 eV for Br), so the growth that needs the least of that gas is taken, whether or not it is the best. From its element at 0 K, whatever else that would form, it costs 0.30 eV less.", "At a charge of −1 the defect can capture a hole from the valence-band top, which frees 2.00 eV. The atoms then rearrange, by 48.4 amu^½ Å in mass-weighted distance, and give 0.91 eV to phonons, so the emission peaks at 1.09 eV. Of that relaxation, 0.17 eV is the correction for the cell's size, mostly for the ions' polarisation beyond it. The motion and its forces are only those within the cell. An atom moves by 1.5 Å or more, so that distance is too long if a like site lies nearer. By the forces that set off that motion, the phonons' mean energy is 6 meV, and so the Huang–Rhys factor is 143. That makes the band 0.18 eV wide at half its height in the cold, and 0.51 eV at 300 K. The two states' parabolas cross 0.32 eV up, which is the classical barrier to capture without light. Any error in HSE06's gap passes into these energies. One pair of parabolas doesn't describe so long a move, so the phonons' energy, the Huang–Rhys factor and the barrier can't be trusted. The hole is taken from its band's edge, though by this method it first traps itself in this crystal, by 0.42 eV, which would lower the zero-phonon line by as much. In our tests in GaN, this method's emission peaks were 0.15 to 0.9 eV too low.", "At a charge of +1 at least one starting structure didn't settle, or rearranged the whole cell, and is left out.", "By this method, the last electron at a charge of −1 is bound hardly more deeply, if at all, than one that traps itself in the perfect crystal, which gains 0.50 eV with its self-interaction avoided. So it may belong or pass to the host, and that charge may not be stable. Each charge's spin was chosen at a k-point that splits degenerate levels, and in PBEsol unless another came close there, so a higher one may be the true one. Only its likeliest places were calculated, so a lower one may have been missed. Only the nearest neighbours are listed, so longer bonds may be left out. HSE06 often makes so wide a gap too narrow, by a few tenths of an eV or, in the widest, by over 2 eV, so levels may lie further from one edge or both than is given, and one just inside the true gap may be missed. The edges' error also passes into the formation energies of charged states, and of those with a shallow or localised carrier.", "Another form of this crystal is 2 meV per atom lower, so this one may be unstable to a distortion that this supercell can't hold."], "on_the_method": {"known_error": "This sort of defect wasn't checked systematically, but donors' levels deeper than 0.1 eV were 0.4 eV from measured ones on average, and anion vacancies' 0.6 eV; formation energies were 0.5 eV off for Schottky and Frenkel pairs, nearly all in halides, and a like calculation of neutral oxygen vacancies was 0.8 eV off."}}, "run_times": {"this_property": ["Our DFT code, r²SCAN single point, 2 runs (18 atoms): 12 s (36 k-points) and 15 s (72 k-points) on 4 vCPUs (AMD EPYC).", "Our DFT code, r²SCAN single point with band energies (18 atoms, 36 k-points, bands at 30 k-points): 11 s on 16 vCPUs (AMD EPYC).", "Our DFT code, r²SCAN single point with band energies (18 atoms, 36 k-points, bands at 13 k-points): 17 s on 4 vCPUs (AMD EPYC).", "Our DFT code, HSE06 single point (18 atoms, 32 k-points): 50 s on 32 vCPUs (Intel Xeon).", "Our DFT code, r²SCAN single point with band energies (18 atoms, 32 k-points, bands at 4 k-points): 13 s on 4 vCPUs (Intel Xeon).", "Our DFT code, r²SCAN DFPT Γ-point phonons, permittivity and Born charges with their ground state (18 atoms, 36 k-points, further k-points of its own for the field's response): 88 s on 16 vCPUs (Intel Xeon).", "pydefect, finite-size charge corrections, 10 runs: 2 to 3 s each on 4 vCPUs (AMD EPYC), summing to 23 s.", "Its runs, timed or not, include those on the perfect crystal, and any on an element, but not those behind its hull of competing phases."]}}